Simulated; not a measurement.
{"formula": "Ba6IrN", "space_group": "C2/m", "property": "plasma frequency and Fermi velocity", "method": {"name": "r²SCAN+rVV10", "program": "The DFT code and BoltzTraP2 26.3.1", "known_error": "In our tests on 28 metals, its plasma frequencies missed the measured ones by 13% in the median and were mostly too high, most of all in the magnets Fe and FeSn, at 1.7 and 2.6 times the measured."}, "notes": ["BoltzTraP2 interpolated the bands from 680 irreducible k-points. The sums over the Fermi surface are at 300 K, without spin–orbit coupling. The plasma frequency is Drude's, unscreened. All electrons are taken to have one mean free path λ, which isn't calculated. Correlations that make electrons heavier are left out.", "These are the figures of the magnetic order that is given, and can change much with that order."], "structure": {"cell": {"a": 7.375, "b": 13.639, "c": 7.378, "beta": 109.68}, "sites": [["Ba", "4i", 0.2604, 0, 0.7269], ["Ba", "8j", 0.2274, 0.3593, 0.7397], ["Ir", "2a", 0, 0, 0], ["N", "2d", 0, 0.5, 0.5]], "relaxed_in": "r²SCAN+rVV10", "starting_structure": "a calculated one from the Alexandria database"}, "values": {"plasma_frequency_eV": 1.22, "rms_fermi_velocity_1e5_m_per_s": 2.14, "resistivity_times_mean_free_path_1e-16_ohm_m2": 75.9, "lowest_plasma_frequency_eV": 0.84, "highest_plasma_frequency_eV": 1.51, "resistivity_times_mean_free_path_along_best_axis_1e-16_ohm_m2": 53.3, "resistivity_times_mean_free_path_along_worst_axis_1e-16_ohm_m2": 137}, "ground_state": {"method": "r²SCAN+rVV10", "program": "dft", "energy_above_hull_meV_per_atom": null, "magnetic_order": "antiferromagnetic", "kind_of_order_is_decided_in_this_method": false}, "notes_on_the_results": {"notes": ["The plasma frequency is 1.51 eV at 8° from the normal to the bc plane, 1.22 at 8° from c and 0.84 along b, with a root mean square of 1.22. On their own k-mesh, these sums have 0.55 states per eV and atom at the Fermi level.", "The resistivity times λ is 53.3 × 10⁻¹⁶ Ω m² at 8° from a, 74.4 at 8° from the normal to the ab plane and 137 along b, with a harmonic mean of 75.9.", "The remaining notes are on the crystal's structure and ground state.", "The magnetic order is undecided, since the lowest states are too close to rank with confidence. The spin density's absolute value adds up to 2.29 μB per formula unit, and the moments within atomic spheres, without their signs, to 0.07. Before it's relaxed, this state lies 15.4 meV per atom below the one without spin. DFT often gives a metal weak moments that the real one lacks, so this one's may not be real.", "The lowest ferrimagnetic state lies 1.5 meV per atom above this one, with the full k-points and before either is relaxed.", "The energy above the hull has no value, since the competing phases weren't searched for spins that no one atom holds, which could lower them too. The crystal's state without spin lies at least 79 meV per atom above the hull, by our list of measured and predicted phases in the same method, and perhaps much more."]}, "run_times": {"this_property": ["r²SCAN+rVV10 single point with band energies, 7 runs (16 atoms, 144 k-points, spin-polarised): from 3.1 min (bands at 320 k-points) to 7.2 min (bands at 680 k-points) on 16 vCPUs (Intel Xeon), summing to 34 min.", "BoltzTraP2, band interpolation and Boltzmann transport, 4 runs (16 atoms): from 2 s (14 bands, 44 irreducible k-points) to 6 s (16 bands, 680 irreducible k-points) on 4 vCPUs, summing to 14 s.", "Together these used 9.2 vCPU-hours."]}}